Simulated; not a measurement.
{"formula": "TaMoC", "space_group": "P3m1", "property": "orbital make-up of the electronic states", "method": {"name": "r²SCAN, with Löwdin's projections of the states", "program": "our DFT code", "known_error": "In our tests on 61 crystals, our DFT code and VASP agreed within 0.05 eV on a centre and 1 point on a share nine times in ten, but another choice of orbitals often changes a share by 10 to 60% of itself, and typically moves a centre by 0.1 eV, or by 0.3 for an early metal's d and 0.7 for a metal's p."}, "notes": ["Our DFT code projects the states on free atoms' orbitals, made orthogonal by Löwdin's method, and our own script averages over energy, so counts and shares are approximate.", "A shell's centre is the mean energy of the middle 80% of its filled states, over all its element's atoms, and its marks are the means around their 10% and 90% points. Its count includes its share of the bonds, so a formally empty shell has one too.", "Energies are from the Fermi level, and states are counted down to −17 eV. A shell may have gaps between its marks, so its centre is a mean and needn't be a level. Weight in a distant band can pull a mark far out, and the centre too.", "Densities of states are of both spins, and are converged to about 5%, except beside narrow peaks and in dips. Those at the Fermi level are averaged over about 0.1 eV, so beside a steep edge they take in its tail.", "The rest of the states lies in shells that aren't named, such as most elements' outer s, or in no orbital, as between the atoms. Most metals' empty p shells aren't projected on, so their neighbours' counts and shares take in part of that weight.", "These states are calculated without spin–orbit coupling, which would split Ta 5d."], "caution": "The crystal's structure or ground state is in some doubt; see the notes after the results.", "structure": {"cell": {"a": 3.095, "c": 4.747}, "sites": [["Ta", "1a", 0, 0, 0], ["Mo", "1b", "1/3", "2/3", 0.5017], ["C", "1c", "2/3", "1/3", 0.2592]], "relaxed_in": "r²SCAN", "starting_structure": "a calculated one from the Alexandria database"}, "values": {"filled_shells": {"Ta 5d": {"electrons_per_atom": 3.8, "centre_eV": -3.46, "lower_mark_eV": -8.2, "upper_mark_eV": -1.0}, "Mo 4d": {"electrons_per_atom": 5.1, "centre_eV": -3.25, "lower_mark_eV": -7.3, "upper_mark_eV": -0.8}, "C 2p": {"electrons_per_atom": 3.2, "centre_eV": -5.42, "lower_mark_eV": -7.0, "upper_mark_eV": -3.1}}, "states_at_the_fermi_level_per_eV_per_atom": 0.34, "mean_states_per_eV_per_atom_in_ranges_from_the_fermi_level": {"−1.5 to 0 eV": 0.44, "−0.3 to 0 eV": 0.33, "0 to 0.3 eV": 0.36, "0 to 1.5 eV": 0.52}, "shares_at_the_fermi_level_percent": {"Mo 4d": 55, "Ta 5d": 37, "C 2p": 6, "the rest": 2}, "states_at_the_fermi_level_per_eV_per_atom_of_its_element": {"Ta 5d": 0.38, "Mo 4d": 0.57, "C 2p": 0.058}}, "ground_state": {"method": "r²SCAN", "program": "our DFT code", "energy_above_hull_meV_per_atom": 58, "magnetic_order": "none"}, "notes_on_the_results": {"notes": ["Within 1.5 eV of the Fermi level the density of states, per eV and atom and averaged over about 0.1 eV, is highest (0.85) at the upper end of that range. Within 1.5 eV of the Fermi level it is lowest (0.31) at −0.30 eV.", "The remaining notes are on the crystal's structure and ground state.", "Another structure of this formula, one built by analogy with a form of TaMoN, in space group P4/nmm, lies 55 meV per atom below the crystal."]}, "run_times": {"this_property": ["Our DFT code, r²SCAN single point with density of states (3 atoms, 1,352 k-points, 8,064-point k-mesh for the density of states): 27 s on 4 vCPUs (AMD EPYC)."]}}